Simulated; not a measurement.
{"material": "amorphous Cu₆₇Co₂₂P₁₁", "nominal_atomic_percent": {"Co": 22.0, "Cu": 67.0, "P": 11.0}, "how_its_cells_were_made": "The learned potential PET-OMat-S 1.0 cooled 6 melts of about 100 atoms (starting temperature 1600 to 1800 K) at 18 to 56 K/ps, with its pressure corrected to DFT's, to 45% of their starting temperature, and then to 300 K in a few ps. VASP, in r²SCAN at one k-point, with collinear spin from a ferromagnetic start, then relaxed each glass's atoms and volume at 0 K. So fast a quench leaves more disorder than a real glass has, and the composition may really crystallise or unmix.", "caution": "Some of these results are doubtful; see the notes after them.", "cell": "Number 3 of 6. One cell's values scatter about the glass's.", "atoms_in_the_cell": {"Co": 22, "Cu": 67, "P": 11}, "structure": {"method": "A learned potential's quench, relaxed in r²SCAN by VASP.", "cubic_cell_side_angstrom": 10.533, "positions_angstrom": {"Co": [[3.1, 3.99, 1.07], [2.42, 4.67, 7.85], [10.29, 8.54, 7.66], [9.79, 9.82, 2.14], [7.68, 1.22, 8.18], [8.96, 2.27, 10.11], [3.44, 10.21, 8.48], [1.1, 0.25, 8.03], [0.4, 3.33, 8.4], [0.24, 4.05, 0.15], [10.05, 10.09, 9.74], [1.75, 0.4, 1.75], [3.68, 8.11, 6.83], [1.15, 2.69, 1.94], [6.93, 10.33, 6.47], [0.35, 10.03, 5.56], [8.83, 8.31, 0.59], [0.86, 1.65, 10.14], [3.47, 1.58, 10.4], [0.5, 5.7, 8.84], [2.95, 0.21, 6.13], [1.83, 8.31, 9.04]], "Cu": [[6.64, 3.46, 8.39], [1.35, 6.81, 6.87], [4.41, 1.93, 5.05], [10.12, 1.21, 3.77], [5.15, 8.8, 2.5], [7.85, 0.03, 0.31], [8.4, 2.97, 4.27], [8.81, 4.58, 8.98], [0.96, 6.4, 0.59], [2.99, 5.97, 9.89], [2.15, 8.19, 4.8], [6.3, 8.59, 0.09], [0.94, 8.75, 0.76], [5.44, 6.49, 5.76], [4.53, 5.97, 7.93], [3.78, 2.1, 2.56], [6.96, 5.58, 7.39], [1.24, 5.84, 4.47], [6.8, 4.64, 5.05], [4.35, 3.71, 9.16], [8.91, 1.2, 5.93], [3.21, 5.82, 5.84], [7.95, 1.13, 2.57], [8.68, 3.69, 6.68], [2.51, 3.48, 5.57], [5.75, 10.49, 9.32], [7.34, 4.15, 0.41], [9.18, 3.23, 1.94], [9.17, 5.42, 4.75], [7.97, 9.23, 8.68], [6.96, 6.69, 1.27], [0.54, 7.58, 2.85], [4.05, 7.03, 3.84], [6.2, 0.46, 4.07], [5.61, 5.65, 10.03], [5.26, 5.07, 2.03], [7.68, 7.5, 5.59], [4.34, 7.12, 1.05], [6.39, 6.81, 3.59], [5.07, 1.57, 7.59], [0.66, 1.98, 6.24], [8.73, 7.26, 3.02], [7.37, 9.21, 2.32], [2.54, 6.04, 2.3], [1.99, 1.46, 4.17], [9.11, 5.79, 0.66], [2.74, 2.17, 7.72], [9.27, 6.27, 7.17], [10.12, 7.64, 5.19], [4.35, 7.98, 9.28], [5.6, 0.6, 1.59], [6.17, 2.84, 3.22], [0.39, 4.62, 6.4], [6.16, 7.98, 7.61], [2.74, 8.54, 2.35], [0.26, 3.47, 4.25], [3.97, 9.64, 0.5], [5.47, 8.82, 4.93], [4.82, 3.9, 6.65], [6.7, 2.31, 5.93], [10.5, 5.18, 2.5], [8.51, 9.78, 4.29], [7.73, 4.91, 2.76], [7.71, 6.83, 9.35], [3.78, 10.42, 3.61], [4.46, 4.4, 4.22], [5.29, 2.94, 0.83]], "P": [[1.75, 9.04, 6.93], [10.04, 1.23, 1.24], [6.81, 1.93, 10.11], [1.06, 9.8, 3.5], [2.0, 10.36, 10.1], [4.91, 9.91, 6.9], [8.85, 9.4, 6.45], [10.17, 7.65, 9.6], [2.16, 3.42, 9.75], [2.37, 3.96, 3.25], [9.85, 1.46, 8.27]]}}, "density": {"method": "The volume that VASP's r²SCAN gave after the learned potential's quench.", "known_error": "Against 31 measured amorphous metals it was 3% high on average, and its root-mean-square error in a change was 9%.", "g_per_cm3": 8.38}, "notes_on_the_results": {"caution": ["Some or all of this alloy's cells have partly unmixed, into domains about as wide as a cell. So the values can depend on the cell's size, and needn't be a uniform glass's."]}}